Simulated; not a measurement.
{"formula": "SrPdAgZn", "space_group": "R3m", "property": "optical response and colour of a metal", "method": {"name": "r²SCAN", "program": "dft", "known_error": "In our tests on 21 metals, its reflectance near 633 nm missed the measured one by 4 percentage points in the median, but by 19 to 28 in copper, TiN and AuAl₂, and in an earlier test by 38 in VN."}, "notes": ["The spectrum is that of independent particles, without local fields or spin–orbit coupling. The free electrons' damping isn't calculated, but taken as 0.1 eV. The transitions between bands are smeared by 0.1 eV, and their lifetimes, which would smooth peaks and dips, are left out.", "r²SCAN puts the filled d bands of Ag too high, so any transitions from them begin too low, in a true metal by some tenths of an eV.", "The lowest plasmon is taken as the first energy at which ε₁ rises through zero with an ε₂ under 2, or under 5 if that zero is sharp. The strongest peak of energy loss can lie far higher."], "values": {"unscreened_plasma_energy_of_free_electrons_eV": 5.48, "least_unscreened_plasma_energy_over_polarisations_eV": 3.62, "polarisation_of_plasmon_and_onset": "across c", "lowest_plasmon_eV": 6.82, "interband_onset_eV": null, "reflectance_percent": {"450 nm": 48, "550 nm": 60, "633 nm": 67, "650 nm": 68}, "permittivity_at_633_nm": {"ε1": -8.0, "ε2": 4.5}, "interband_ε2": {"0.5 eV": 102, "0.75 eV": 52, "1 eV": 20, "1.25 eV": 9.5, "1.5 eV": 5.9, "2 eV": 3.9, "3 eV": 5.7, "5 eV": 3.0}, "plasmonic_quality_−ε1/ε2_at_633_nm": 1.8, "colour_CIELAB": {"L*": 82, "a*": 3, "b*": 11, "C*": 12}, "sunlight_absorbed_by_an_opaque_piece_percent": 30, "daylight_through_a_10_nm_film_percent": 51, "width_of_hyperbolic_range_eV": 0.0, "absorption_of_a_small_sphere_in_water_um2_per_um3": {"400 to 700 nm": 34, "700 to 1350 nm": 6.4}, "mean_interband_ε2_from_800_to_2500_nm": 31}, "structure": {"cell": {"a": 4.471, "c": 15.895}, "sites": [["Sr", "3a", 0, 0, 0], ["Pd", "3a", 0, 0, 0.1993], ["Ag", "3a", 0, 0, 0.8009], ["Zn", "3a", 0, 0, 0.5144]], "relaxed_in": "r²SCAN", "starting_structure": "a calculated one from the Alexandria database"}, "ground_state": {"method": "r²SCAN", "program": "dft", "energy_above_hull_meV_per_atom": 59, "magnetic_order": "none"}, "notes_on_the_results": {"notes": ["A reflectance is a flat surface's at normal incidence, and the colour is that of its mirror reflection in daylight. They and ε are means over polarisations. The film is free-standing, and the sunlight is AM1.5G. The sphere is far smaller than the wavelength, and a value for a range is a mean over photon energy.", "The crystal is so anisotropic that the film is calculated from the whole tensor of ε, and not from its mean. The film's value is the daylight that passes through flat grains which are much wider than the wavelength, averaged over all their orientations, for unpolarised light that falls face on. A single crystal 10 nm thick would pass 48 to 57%, depending on its orientation. A film whose grains are far smaller than its thickness would pass 52%, by Bruggeman's effective medium. We haven't tested either model of the grains against a measured film, and grains of a size between them can give a value outside both.", "The free electrons' plasma energy is 5.48 eV (6.2 across c and 3.6 along c). The plasmon is given for light polarised across c, where the crystal conducts best. With the transitions between bands, the lowest plasmon lies at 6.82 eV, where that polarisation's ε₁ rises through zero and ε₂, with the free electrons' part, is 1.7. By axis, the lowest plasmons are: 6.82 eV across c and none under 8 eV (a zero at 1.75 eV is too damped) along c.", "Up to 8 eV, the mean ε₂ of the transitions between bands has local peaks of 113 at 0.4 eV and 6.8 at 2.6 eV. For light polarised across c, the ε₂ of the transitions between bands is already over 1 at 0.3 eV, the lowest energy that is looked at, so no onset is given. A clear window, in which it stays under 1 just above the plasmon, is looked for only where the plasmon lies under 5 eV.", "At 633 nm, by axis, ε is −13 + 3.7i across c and 1.5 + 5.9i along c. Depending on the polarisation, it reflects 86% across c and 29% along c, a contrast of 57 points.", "Between 0.5 and 5 eV, a small sphere of it in water absorbs with its most prominent peak at 4.36 eV, where its cross-section for each volume is 112 μm² per μm³ and ε is −2.3 + 2.5i for the polarisation that absorbs most. The sphere's plasmon needs ε₁ near −3.5 and a small ε₂.", "From 3.14 eV to 5.33 eV, ε₁ is negative for one polarisation and positive for another, and that is the widest of several such stretches. But to count as hyperbolic it has to be larger in size than ε₂ in both, and no such range is 0.05 eV wide. Within that stretch it comes nearest at 3.92 eV, where ε is −3.1 + 3.6i across c and 2.6 + 4.4i along c."]}, "run_times": {"this_property": ["r²SCAN single point with independent-particle optics (4 atoms, 700 k-points, 175-point k-mesh for the optics, 68 bands, k·p interpolation between the k-points): 47 s on 4 vCPUs (Intel Xeon)."]}}